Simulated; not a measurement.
{"material": "amorphous Si₄₆Li₂₅Al₂₁B₈ oxide", "family": "silicate glasses and oxynitrides", "design": {"base": "Si", "second": "Al", "second_percent": 21, "third": "Li", "third_percent": 25, "fourth": "B", "fourth_percent": 8, "nitrogen": 0}, "nominal_atomic_percent": {"Al": 8.47, "B": 3.23, "Li": 10.08, "O": 59.68, "Si": 18.55}, "method": "One cell of this glass, which learned potentials quenched from the melt and DFT then relaxed. One cell's values scatter about the glass's. Springs kept the hot anions from pairing. So fast a quench leaves more disorder than a real glass has, and the composition may really crystallise or unmix. VASP then calculated the cells in r²SCAN+rVV10 at one k-point, without spin. A cell counts as relaxed if no force is over 0.15 eV/Å. A learned potential proposes how the ions follow a strain or a field, and directions in which it slides are pinned. That can leave one cell's modulus a fifth too high. The moduli are Voigt's averages, an upper bound. Neighbours are counted within 1.32 times the cation's usual distance to its three nearest anions, and their means are over the cations. The mean bond length averages each kind of bond's median. The formation energy is from the elements' crystals and molecules, whose runs had their own cutoff and k-meshes, with no correction. The electrons' responses are plain r²SCAN's. The spectrum is of independent electrons on a finer mesh, with the empty bands raised by HSE06's shift. Tauc's line is fitted where α is 30,000 to 200,000 per cm, and no gap is given where it ends well below the cells' lowest transitions. The index is at 633 nm, from ε∞ in a finite field, with that spectrum's dispersion.", "check_against_measurements": {"summary": "Against measurements on dense films and bulk glasses of oxides and oxynitrides, this method's mean error, and its root-mean-square error in a change, were: density 1% low and 5% (45 cases); Young's modulus 18% low and 21% (29 cases); index 1% high and 3% (34 cases); dielectric constant κ 3% low and 37% (76 cases); Tauc gap 13% low and 23% (31 cases, and 1 with no value). Over amorphous materials of all sorts, they were 1% high and 2% for 50 bond lengths, and 1% high and 13% for 53 coordination numbers. No formation energy or thermal conductivity was compared.", "properties": {"density": {"bar": "met", "least_change_taken_as_resolved": "12%"}, "Young's modulus": {"bar": "missed, with an error in a change of 21% (23% among films), against a bar of 11% and 64% for predicting no change", "least_change_taken_as_resolved": "26%"}, "refractive index": {"bar": "missed, with an error in a change of 4.1% among films, against a bar of 3.5% and 19% for predicting no change", "least_change_taken_as_resolved": "7%"}, "dielectric constant κ": {"bar": "missed, with an error in a change of 37% (45% among films), against a bar of 15% and 90% for predicting no change", "least_change_taken_as_resolved": "57%"}, "Tauc gap": {"bar": "missed, with an error in a change of 23%, against a bar of 9% and 39% for predicting no change", "least_change_taken_as_resolved": "26%"}, "mean bond length": {"bar": "missed, with an error in a change of 2.7% among films, against a bar of 2% and 22% for predicting no change", "least_change_taken_as_resolved": "4%"}, "mean coordination number": {"bar": "missed, with an error in a change of 13% (15% among films), against a bar of 10% and 69% for predicting no change", "least_change_taken_as_resolved": "17%"}}}, "atoms_in_the_cell": {"Al": 9, "B": 3, "Li": 10, "O": 61, "Si": 19}, "density_g_per_cm3": 2.336, "youngs_modulus_gpa": 73.115, "mean_coordination": 3.854, "mean_bond_length_angstrom": 1.734, "formation_energy_ev_per_atom": -2.929, "bulk_modulus_gpa": 44.425, "shear_modulus_gpa": 29.826, "failures": [], "structure_from_the_learned_potential": {"cubic_cell_side_angstrom": 10.975, "positions_angstrom": {"Al": [[2.301, 8.901, 3.932], [3.435, 4.976, 0.969], [6.88, 1.636, 2.417], [6.486, 9.372, 6.63], [6.499, 4.467, 1.225], [6.492, 5.215, 8.804], [7.085, 8.635, 1.392], [9.309, 9.644, 7.987], [3.114, 1.72, 7.238]], "B": [[10.68, 3.987, 3.654], [10.21, 8.088, 5.762], [4.867, 0.492, 5.597]], "Li": [[5.317, 5.348, 5.884], [6.902, 2.693, 10.171], [2.34, 6.146, 9.151], [2.077, 3.812, 5.5], [4.388, 2.104, 1.119], [4.372, 5.724, 3.485], [0.595, 6.741, 3.728], [0.39, 10.744, 6.6], [7.934, 6.778, 7.153], [10.294, 8.928, 2.838]], "O": [[3.215, 4.677, 10.201], [0.435, 6.43, 8.648], [6.163, 2.718, 1.206], [5.702, 6.464, 4.417], [5.77, 0.254, 2.557], [7.3, 8.134, 5.689], [8.664, 0.356, 10.304], [10.867, 1.791, 10.018], [1.318, 8.431, 2.487], [3.228, 3.317, 7.904], [7.558, 4.58, 7.565], [8.401, 1.166, 1.791], [1.087, 3.844, 3.576], [10.042, 0.294, 8.045], [9.926, 8.607, 9.265], [3.012, 6.937, 7.366], [1.753, 10.353, 4.809], [7.48, 6.745, 9.11], [6.479, 8.799, 3.196], [7.896, 4.619, 2.232], [4.685, 0.985, 6.806], [8.655, 2.525, 8.834], [1.155, 5.491, 6.282], [2.069, 1.825, 5.808], [9.665, 6.313, 10.601], [5.02, 5.307, 1.551], [2.254, 7.411, 4.828], [9.855, 6.843, 6.5], [2.023, 1.417, 3.143], [5.516, 3.773, 9.226], [7.476, 7.054, 0.886], [4.965, 8.746, 7.157], [0.648, 2.559, 1.321], [8.1, 4.624, 4.806], [3.861, 2.036, 10.145], [10.151, 4.359, 7.517], [3.084, 3.446, 1.828], [7.629, 9.848, 7.764], [10.515, 8.059, 4.484], [3.95, 9.315, 3.504], [7.304, 4.825, 10.594], [8.189, 6.964, 3.528], [9.893, 2.942, 4.001], [2.358, 0.679, 8.403], [10.643, 0.057, 1.064], [2.333, 6.208, 1.519], [10.235, 9.198, 6.545], [4.06, 0.794, 4.524], [4.262, 7.738, 9.512], [8.662, 2.536, 6.256], [8.586, 9.52, 1.409], [10.204, 5.251, 3.401], [7.224, 2.208, 4.035], [4.06, 10.374, 9.952], [5.808, 10.466, 5.21], [5.386, 6.109, 7.71], [3.488, 5.116, 5.305], [2.004, 0.568, 0.119], [5.78, 9.11, 0.399], [0.919, 7.704, 10.85], [3.227, 8.591, 0.718]], "Si": [[5.357, 10.046, 3.542], [8.039, 6.331, 10.568], [0.558, 1.23, 0.397], [10.671, 7.342, 9.847], [3.039, 0.623, 9.847], [10.846, 5.79, 7.24], [9.564, 1.221, 9.247], [2.587, 6.279, 5.912], [8.741, 3.526, 7.535], [3.944, 3.498, 9.334], [1.747, 2.847, 2.452], [6.851, 7.508, 4.281], [8.394, 3.01, 4.735], [2.417, 0.823, 4.575], [9.01, 0.012, 0.906], [1.941, 7.73, 1.15], [4.393, 8.941, 10.636], [8.536, 5.404, 3.435], [4.498, 7.44, 7.917]]}}, "structure_relaxed_by_dft": {"cubic_cell_side_angstrom": 10.965, "positions_angstrom": {"Al": [[2.286, 8.895, 3.923], [3.435, 4.974, 0.968], [6.869, 1.639, 2.412], [6.484, 9.38, 6.624], [6.502, 4.463, 1.221], [6.489, 5.216, 8.8], [7.083, 8.627, 1.405], [9.293, 9.639, 7.989], [3.101, 1.724, 7.233]], "B": [[10.677, 3.982, 3.65], [10.182, 8.068, 5.755], [4.861, 0.5, 5.593]], "Li": [[5.319, 5.321, 5.878], [6.908, 2.696, 10.167], [2.334, 6.151, 9.155], [2.062, 3.8, 5.501], [4.386, 2.084, 1.127], [4.374, 5.708, 3.47], [0.599, 6.731, 3.708], [0.387, 10.707, 6.581], [7.905, 6.734, 7.122], [10.237, 8.89, 2.818]], "O": [[3.213, 4.684, 10.193], [0.425, 6.427, 8.628], [6.163, 2.718, 1.197], [5.714, 6.448, 4.411], [5.757, 0.262, 2.55], [7.297, 8.143, 5.682], [8.667, 0.346, 10.309], [10.857, 1.794, 10.013], [1.306, 8.42, 2.479], [3.22, 3.323, 7.892], [7.559, 4.586, 7.562], [8.396, 1.16, 1.81], [1.097, 3.841, 3.585], [10.038, 0.293, 8.038], [9.925, 8.617, 9.27], [3.012, 6.926, 7.359], [1.742, 10.344, 4.808], [7.475, 6.752, 9.103], [6.464, 8.795, 3.193], [7.897, 4.615, 2.228], [4.674, 0.998, 6.801], [8.642, 2.519, 8.837], [1.151, 5.484, 6.266], [2.066, 1.828, 5.799], [9.662, 6.312, 10.595], [5.025, 5.306, 1.54], [2.254, 7.407, 4.82], [9.823, 6.813, 6.488], [2.029, 1.416, 3.131], [5.513, 3.782, 9.22], [7.472, 7.046, 0.895], [4.962, 8.74, 7.134], [0.643, 2.573, 1.325], [8.108, 4.63, 4.806], [3.861, 2.041, 10.127], [10.149, 4.336, 7.508], [3.094, 3.444, 1.825], [7.615, 9.868, 7.767], [10.498, 8.04, 4.479], [3.936, 9.308, 3.499], [7.305, 4.824, 10.581], [8.19, 6.971, 3.519], [9.888, 2.939, 4.009], [2.352, 0.678, 8.395], [10.644, 0.063, 1.074], [2.334, 6.197, 1.532], [10.201, 9.173, 6.547], [4.054, 0.79, 4.514], [4.27, 7.732, 9.503], [8.634, 2.525, 6.256], [8.592, 9.504, 1.434], [10.201, 5.248, 3.384], [7.204, 2.22, 4.028], [4.053, 10.362, 9.947], [5.802, 10.459, 5.202], [5.394, 6.109, 7.695], [3.49, 5.107, 5.291], [2.01, 0.582, 0.13], [5.787, 9.104, 0.402], [0.939, 7.684, 10.828], [3.233, 8.575, 0.724]], "Si": [[5.34, 10.046, 3.538], [8.034, 6.333, 10.56], [0.561, 1.241, 0.403], [10.668, 7.338, 9.833], [3.038, 0.626, 9.839], [10.829, 5.774, 7.225], [9.557, 1.215, 9.244], [2.585, 6.271, 5.901], [8.731, 3.516, 7.534], [3.94, 3.505, 9.321], [1.753, 2.851, 2.451], [6.85, 7.512, 4.275], [8.384, 3.007, 4.733], [2.41, 0.824, 4.569], [9.01, 0.01, 0.923], [1.944, 7.719, 1.15], [4.397, 8.934, 10.63], [8.535, 5.407, 3.428], [4.498, 7.436, 7.906]]}}, "run_times": ["melt and quench on the learned potential PET-MAD-S 1.6 (with VASP's single points, to correct its pressure), 6 runs (99 to 102 atoms): 3,726 to 8,133 s each on 4 vCPUs (AMD EPYC, Intel Xeon).", "r²SCAN+rVV10 relaxation in VASP, 6 runs (99 to 102 atoms): 188 to 736 s each on 16 vCPUs (AMD EPYC, Intel Xeon).", "r²SCAN response to a field in VASP, 4 runs (99 to 102 atoms): 677 to 1,255 s each on 16 vCPUs (AMD EPYC, Intel Xeon).", "r²SCAN+rVV10 force constants in VASP, 4 runs (99 to 102 atoms): 472 to 837 s each on 16 vCPUs (AMD EPYC, Intel Xeon).", "r²SCAN+rVV10 elastic constants in VASP, 6 runs (99 to 102 atoms): 693 to 1,014 s each on 16 vCPUs (AMD EPYC, Intel Xeon).", "HSE06 levels in VASP, 4 runs (99 to 102 atoms): 113 to 251 s each on 16 vCPUs (AMD EPYC, Intel Xeon).", "r²SCAN optical spectrum in VASP, 4 runs (99 to 102 atoms): 373 to 736 s each on 16 vCPUs (AMD EPYC, Intel Xeon).", "r²SCAN response to a field in VASP (again, by damped steps, as the Born charges had missed their sum rule) (102 atoms): 2,191 s on 16 vCPUs (AMD EPYC)."]}